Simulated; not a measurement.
{"material": "amorphous SiO₂/largely crystalline HfO₂ with an oxide layer of 50% Al and 50% Zr", "family": "dipole layers between amorphous silica and largely crystalline hafnia", "design": {"dopant": "Al", "codopant": "Zr", "share": 50}, "added_cations_1e14_per_cm2": {"Al": 3.63, "Zr": 3.63}, "method": "Learned potentials made this structure. NEP89 quenched the two films, and PET-MAD relaxed them, and then, with every mass set to 25 u, melted the middle of the stack at 5000 K, held it at 3200 K for 4.5 ps, cooled it to 1400 K in 9 ps and then to 100 K, and relaxed it. r²SCAN at 500 eV (PAW, Γ point, dipole correction) then relaxed it for up to 12 steps, towards 0.12 eV/Å. Atoms tagged 0 stayed where the potentials put them, and those tagged 2 moved as one body. The undoped stacks' and crystalline oxides' values were calculated beforehand in the DFT code, with the same PAW files. A threshold shift is the vacuum step of a blank, which is the same stack with a layer of HfO₂, less this stack's.", "check_against_measurements": "This method missed its check: for six elements, differences between mean shifts were 0.32 V off, where 0.25 was allowed and predicting no change gives 0.44. That supports a large change's direction, and not its size. The other quantities are unchecked. Measured with Al alone, in other stacks: +40 mV for each 10¹⁴/cm² (Suarez-Segovia et al., IEEE Electron Device Letters), and +0.12 V for 0.56 nm of its oxide (Zheng et al., IEEE Transactions on Electron Devices, 2022). No measured shift was compared for Zr.", "limits": "There is no silicon channel, gate metal or fixed charge, and the layer was put at the interface by hand. The potentials have no explicit long-range electrostatics. PET-MAD's energies favour large dipoles more than r²SCAN's do, so it probably exaggerates differences between layers. The slab's free faces can set its gap. The melt's height is fixed by an assumed volume for each oxide, which the added thickness mostly repeats.", "note": "This is one small glass. Its step scatters from glass to glass by 0.6 to 1.2 V, depending on the layer, so only the mean of many is a prediction. A state's shares are as the DFT code divides it among the atoms, and another division would give other shares.", "zero_of_the_shifts": "The blank only adds HfO₂ to HfO₂, which should shift nothing, yet its vacuum step lies 0.26 ± 0.05 V from that of the stack with no layer, for an unknown cause. So the zero of these shifts is unsure by about that much, and those from the blank were mostly more negative than the measured ones.", "threshold_shift_of_all_cells_V": {"mean": 0.092, "standard_error": 0.076, "cells": 128, "mean_from_the_stack_with_no_layer": 0.357}, "r2SCAN": {"vacuum_step_hafnia_less_silica_eV": -0.252, "slab_gap_eV": 2.842, "highest_filled_state_shares": {"Si": 0.01, "O": 0.95, "Hf": 0.01, "Al": 0.01, "Zr": 0.02}, "lowest_empty_state_shares": {"Si": 0.51, "O": 0.49, "Hf": 0.0, "Al": 0.0, "Zr": 0.0}, "threshold_shift_V": -1.84, "largest_force_left_eV_per_angstrom": 0.114, "dopants": {"Al": {"effective_coordination_number": 4.0, "oxygen_bond_angstrom": 1.782, "share_of_its_oxygens_on_Si": 0.44, "share_of_its_oxygens_on_Hf": 0.38}, "Zr": {"effective_coordination_number": 4.53, "oxygen_bond_angstrom": 2.026, "share_of_its_oxygens_on_Si": 0.47, "share_of_its_oxygens_on_Hf": 0.29}}, "Si_O_Si_bridges": 39, "oxygens_on_one_Si": 17, "O_O_bonds": 0}, "structure_from_the_learned_potentials": {"cell_angstrom": [10.5, 10.5, 29.0], "elements": "Si O Si Si Si O O O O Si O O Si O O O O O Si O O Si O O Si Si O Si O Si O O O O Si O O Si O Si O O O Si Si O Si Si Si O Si O O O Si O O O O O O O O Si O O O O O Si O O O Hf Hf Hf Hf Hf Hf O Hf O Hf O O O O O Hf Hf O O O O Hf O O O Hf O O O O O Hf O O O O Hf Hf Hf Hf O O O O O O O O Hf O Hf O O O Hf O O O O Hf O O O O Hf O Hf O O Hf O Al Al Zr O Zr O O O O Al O Zr O O O O O Al O O Zr O", "tags": "1111011000111011111000110010011000100100011110010011110001100100001101111212212111112121222112222111121212112122121122111121122111221122222212221111111111111111111111", "positions_angstrom": [[8.79, 9.159, 15.077], [9.037, 10.229, 11.916], [8.056, 9.012, 12.239], [2.688, 7.926, 9.367], [8.864, 7.868, 6.398], [10.248, 1.983, 11.721], [2.193, 7.702, 10.874], [5.533, 2.681, 6.735], [7.373, 4.471, 6.095], [2.384, 2.802, 8.951], [0.368, 5.564, 14.53], [9.201, 3.931, 10.358], [4.57, 5.119, 11.797], [10.433, 10.126, 8.626], [5.131, 0.251, 10.719], [8.683, 1.215, 9.77], [7.807, 5.868, 9.612], [3.184, 1.614, 9.716], [8.106, 7.376, 9.412], [9.747, 3.645, 5.447], [7.304, 3.575, 8.54], [9.928, 2.061, 5.827], [5.175, 8.968, 19.553], [7.522, 10.156, 15.288], [4.35, 5.27, 8.855], [6.373, 3.944, 7.246], [3.33, 9.412, 9.291], [0.784, 9.171, 7.614], [3.167, 4.187, 8.736], [3.114, 7.752, 12.238], [0.658, 4.396, 12.041], [6.188, 0.344, 5.717], [8.029, 0.079, 7.562], [1.421, 7.861, 8.3], [0.094, 3.391, 10.986], [2.064, 2.247, 7.488], [4.922, 0.519, 8.069], [3.34, 8.817, 16.276], [10.311, 8.581, 6.477], [8.949, 4.845, 6.228], [3.718, 6.763, 8.935], [0.042, 3.445, 18.197], [2.18, 7.431, 13.463], [8.508, 4.476, 9.066], [4.129, 0.316, 9.467], [1.906, 10.106, 6.931], [2.13, 1.106, 6.354], [8.861, 1.221, 11.377], [5.07, 1.144, 6.569], [5.334, 5.141, 7.587], [5.13, 10.142, 12.24], [7.043, 6.038, 17.859], [4.991, 1.769, 16.231], [5.116, 4.981, 10.245], [7.746, 10.481, 5.956], [3.649, 1.097, 5.771], [9.071, 6.394, 5.723], [3.225, 4.294, 12.066], [5.714, 4.57, 12.757], [9.815, 1.931, 7.456], [0.899, 1.515, 5.356], [5.111, 0.719, 13.418], [9.45, 4.824, 7.785], [9.256, 0.728, 8.395], [8.181, 7.773, 7.883], [7.981, 8.925, 5.517], [4.337, 6.702, 12.05], [7.55, 1.886, 11.962], [8.751, 1.072, 5.239], [9.656, 4.496, 14.695], [8.233, 8.214, 10.699], [1.02, 3.1, 9.71], [1.806, 8.942, 19.986], [7.068, 9.135, 23.332], [5.441, 7.46, 18.13], [8.818, 6.551, 22.233], [5.316, 1.299, 22.23], [3.62, 4.982, 19.637], [5.316, 6.548, 22.234], [0.184, 0.949, 18.064], [7.084, 4.913, 19.665], [5.437, 0.978, 20.102], [8.888, 2.315, 18.482], [4.792, 8.114, 16.345], [1.815, 10.43, 23.701], [3.564, 6.423, 18.223], [0.071, 5.142, 21.754], [2.107, 7.677, 16.184], [0.067, 9.137, 23.332], [1.816, 6.549, 22.237], [0.064, 10.391, 21.748], [1.727, 1.01, 20.127], [1.795, 6.288, 20.111], [3.565, 10.386, 21.746], [0.067, 3.885, 23.334], [7.068, 2.412, 21.942], [1.814, 2.736, 23.758], [5.423, 6.28, 20.039], [8.938, 7.614, 18.141], [3.203, 10.091, 15.324], [8.753, 4.751, 16.0], [8.818, 7.986, 23.76], [5.337, 3.732, 19.815], [5.316, 10.427, 23.703], [7.046, 10.032, 19.562], [0.068, 7.668, 21.942], [1.904, 3.836, 19.838], [8.671, 4.455, 13.413], [8.815, 10.428, 23.707], [3.484, 10.112, 19.675], [8.818, 1.3, 22.232], [3.567, 9.135, 23.331], [0.082, 10.092, 19.637], [1.817, 7.989, 23.761], [8.831, 9.01, 19.787], [2.784, 5.095, 14.958], [7.069, 10.385, 21.747], [3.566, 7.661, 21.945], [0.127, 8.763, 18.09], [8.771, 3.775, 19.934], [5.533, 4.719, 15.964], [5.299, 2.183, 18.452], [0.066, 2.419, 21.94], [1.834, 2.321, 18.478], [3.035, 9.149, 17.861], [7.068, 7.662, 21.943], [8.814, 5.177, 23.704], [1.737, 7.532, 18.434], [8.791, 1.007, 20.021], [0.069, 3.065, 14.625], [5.317, 2.735, 23.757], [3.563, 5.134, 21.751], [0.055, 4.926, 19.629], [7.119, 3.461, 17.971], [7.064, 5.136, 21.749], [3.566, 2.412, 21.943], [5.315, 5.177, 23.707], [3.565, 3.884, 23.334], [8.818, 2.736, 23.76], [1.814, 1.301, 22.229], [3.654, 3.633, 17.96], [5.317, 7.986, 23.757], [7.067, 3.883, 23.332], [1.817, 5.178, 23.713], [4.097, 1.002, 14.815], [7.185, 1.174, 16.061], [1.908, 3.92, 13.522], [10.15, 10.118, 15.059], [0.176, 1.356, 15.872], [6.94, 0.906, 17.956], [1.923, 2.233, 16.471], [8.766, 6.294, 19.984], [0.126, 6.239, 18.097], [7.14, 4.658, 16.607], [7.021, 2.6, 15.024], [7.101, 3.302, 13.258], [3.815, 9.208, 12.354], [3.566, 1.15, 18.426], [8.604, 8.372, 13.591], [3.216, 2.502, 14.288], [8.857, 1.782, 16.501], [1.747, 6.581, 14.875], [8.908, 7.979, 16.164], [7.116, 8.609, 18.091], [3.901, 3.686, 15.943], [6.485, 9.236, 12.277]]}, "structure_after_r2SCAN": {"cell_angstrom": [10.5, 10.5, 29.0], "elements": "Si O Si Si Si O O O O Si O O Si O O O O O Si O O Si O O Si Si O Si O Si O O O O Si O O Si O Si O O O Si Si O Si Si Si O Si O O O Si O O O O O O O O Si O O O O O Si O O O Hf Hf Hf Hf Hf Hf O Hf O Hf O O O O O Hf Hf O O O O Hf O O O Hf O O O O O Hf O O O O Hf Hf Hf Hf O O O O O O O O Hf O Hf O O O Hf O O O O Hf O O O O Hf O Hf O O Hf O Al Al Zr O Zr O O O O Al O Zr O O O O O Al O O Zr O", "tags": "1111011000111011111000110010011000100100011110010011110001100100001101111212212111112121222112222111121212112122121122111121122111221122222212221111111111111111111111", "positions_angstrom": [[8.843, 9.157, 15.156], [8.901, 10.302, 11.977], [8.039, 8.995, 12.283], [2.685, 7.923, 9.372], [8.864, 7.868, 6.398], [10.211, 1.98, 11.724], [2.175, 7.687, 10.877], [5.533, 2.681, 6.735], [7.373, 4.471, 6.095], [2.384, 2.802, 8.951], [0.553, 5.529, 14.625], [9.275, 4.003, 10.373], [4.702, 5.182, 11.798], [10.433, 10.126, 8.626], [5.15, 0.223, 10.718], [8.676, 1.223, 9.761], [7.82, 5.879, 9.596], [3.196, 1.614, 9.713], [8.115, 7.391, 9.428], [9.747, 3.645, 5.447], [7.304, 3.575, 8.54], [9.928, 2.061, 5.827], [5.343, 8.961, 19.68], [7.573, 10.127, 15.42], [4.35, 5.27, 8.855], [6.373, 3.944, 7.246], [3.332, 9.407, 9.292], [0.784, 9.171, 7.614], [3.167, 4.187, 8.736], [3.137, 7.742, 12.218], [0.825, 4.294, 12.093], [6.188, 0.344, 5.717], [8.029, 0.079, 7.562], [1.421, 7.861, 8.3], [0.136, 3.38, 11.025], [2.064, 2.247, 7.488], [4.922, 0.519, 8.069], [3.546, 8.766, 16.378], [10.311, 8.581, 6.477], [8.949, 4.845, 6.228], [3.718, 6.763, 8.935], [0.202, 3.424, 18.288], [2.298, 7.334, 13.485], [8.518, 4.475, 9.08], [4.137, 0.311, 9.474], [1.906, 10.106, 6.931], [2.13, 1.106, 6.354], [8.798, 1.275, 11.374], [5.07, 1.144, 6.569], [5.334, 5.141, 7.587], [5.136, 10.09, 12.235], [7.194, 6.032, 17.952], [5.249, 1.699, 16.286], [5.142, 4.966, 10.224], [7.746, 10.481, 5.956], [3.649, 1.097, 5.771], [9.071, 6.394, 5.723], [3.411, 4.31, 12.18], [5.924, 4.78, 12.729], [9.815, 1.931, 7.456], [0.899, 1.515, 5.356], [5.184, 0.643, 13.423], [9.45, 4.824, 7.785], [9.256, 0.728, 8.395], [8.181, 7.773, 7.883], [7.981, 8.925, 5.517], [4.396, 6.765, 11.938], [7.518, 2.058, 11.883], [8.751, 1.072, 5.239], [9.831, 4.47, 14.765], [8.292, 8.201, 10.733], [1.024, 3.068, 9.722], [1.983, 8.914, 20.08], [7.242, 9.096, 23.435], [5.615, 7.461, 18.274], [8.992, 6.512, 22.336], [5.489, 1.261, 22.333], [3.789, 4.951, 19.738], [5.49, 6.51, 22.337], [0.313, 0.935, 18.144], [7.261, 4.897, 19.771], [5.606, 0.959, 20.214], [9.044, 2.286, 18.572], [4.99, 8.055, 16.462], [1.988, 10.391, 23.804], [3.739, 6.404, 18.342], [0.245, 5.104, 21.856], [2.311, 7.636, 16.256], [0.241, 9.099, 23.435], [1.99, 6.511, 22.34], [0.237, 10.353, 21.851], [1.896, 0.987, 20.204], [1.959, 6.254, 20.207], [3.738, 10.348, 21.849], [0.241, 3.847, 23.437], [7.242, 2.374, 22.045], [1.988, 2.697, 23.861], [5.601, 6.257, 20.141], [9.121, 7.623, 18.229], [3.428, 10.034, 15.418], [8.909, 4.717, 16.056], [8.992, 7.948, 23.862], [5.508, 3.706, 19.93], [5.49, 10.389, 23.806], [7.226, 10.02, 19.68], [0.242, 7.629, 22.045], [2.087, 3.803, 19.898], [8.879, 4.48, 13.457], [8.988, 10.39, 23.81], [3.65, 10.098, 19.771], [8.992, 1.261, 22.335], [3.741, 9.097, 23.434], [0.255, 10.071, 19.732], [1.99, 7.951, 23.864], [9.021, 8.986, 19.886], [2.972, 5.048, 15.044], [7.242, 10.347, 21.85], [3.74, 7.623, 22.048], [0.314, 8.755, 18.171], [8.931, 3.74, 20.024], [5.768, 4.636, 15.954], [5.481, 2.162, 18.581], [0.24, 2.381, 22.042], [2.0, 2.284, 18.539], [3.231, 9.113, 17.958], [7.241, 7.624, 22.046], [8.987, 5.139, 23.807], [1.912, 7.502, 18.538], [8.963, 0.981, 20.124], [0.225, 3.038, 14.695], [5.49, 2.697, 23.86], [3.737, 5.096, 21.854], [0.224, 4.894, 19.721], [7.276, 3.463, 18.054], [7.238, 5.098, 21.852], [3.74, 2.374, 22.046], [5.488, 5.138, 23.809], [3.739, 3.845, 23.437], [8.992, 2.698, 23.863], [1.988, 1.263, 22.332], [3.855, 3.613, 18.023], [5.491, 7.948, 23.86], [7.241, 3.845, 23.435], [1.99, 5.14, 23.816], [4.292, 0.948, 14.884], [7.252, 1.191, 16.12], [2.088, 3.878, 13.597], [10.2, 10.121, 15.113], [0.273, 1.33, 15.955], [7.111, 0.902, 18.078], [2.066, 2.164, 16.537], [8.93, 6.265, 20.075], [0.292, 6.223, 18.201], [7.32, 4.69, 16.72], [7.197, 2.496, 14.92], [7.243, 3.428, 13.279], [3.773, 9.223, 12.331], [3.752, 1.132, 18.507], [8.619, 8.401, 13.648], [3.422, 2.472, 14.377], [8.959, 1.793, 16.574], [1.937, 6.539, 14.95], [9.024, 7.98, 16.245], [7.288, 8.601, 18.226], [4.116, 3.648, 16.012], [6.452, 9.123, 12.262]]}, "run_times": ["melt and quench of 2 cells with the learned potential PET-MAD, 64 runs (166 atoms): 2,160 to 4,729 s each on 4 vCPUs (Intel Xeon).", "r²SCAN relaxation, 128 runs (166 atoms): 83 to 837 s each on 16 vCPUs (AMD EPYC, Intel Xeon).", "HSE06 single point, 4 runs (166 atoms): 379 to 714 s each on 16 vCPUs (AMD EPYC, Intel Xeon)."]}